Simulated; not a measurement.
{"conductor": "Ru (hcp)", "grain_boundary": "asymmetric 70° boundary (10 -6 -4 1)/(8 -6 -2 -9)", "guest": "S", "series": ["One S atom in each repeat of the asymmetric 70° boundary (10 -6 -4 1)/(8 -6 -2 -9) of Ru (hcp)"], "method_of_the_energies": "Plane-wave PAW DFT in our DFT code, at 0 K, without vibrations or spin–orbit coupling. The periodic cell has 238 atoms, and two boundaries about 16 Å apart, which an inversion makes alike. r²SCAN relaxed its atoms (to 0.015 eV/Å, on a coarser mesh, and without the program's test for saddles) and its third vector. The energies are single points on a mesh of 20 k-points in the whole zone, in a single layer along the normal, with a Gaussian smearing of 0.15 eV extrapolated to none, and with the search for lower electronic states on. Those in PBEsol and RPBE are on r²SCAN's structures, scaled evenly to each method's own bulk volume. The plane waves fade out smoothly around 540 eV in r²SCAN, 510 eV in PBEsol and 510 eV in RPBE. The segregation energy is the cost of moving the guest to the boundary from the perfect crystal, so a negative one favours the boundary. In the perfect crystal the guest has the lowest of 3 forms that r²SCAN relaxed, in holes that a learned potential proposed or in an atom's place. That cell is fixed, and has 144 sites and 66 k-points. Any of the host's atoms that are gained or lost count at the bulk's energy. The clean boundary has the same cutoffs and k-points.", "method_of_the_resistance": "Landauer transmission at zero bias between two semi-infinite perfect crystals, from plane-wave PAW DFT in our DFT code, in r²SCAN, PBEsol and LAK (the meta-GGA of Lebeda, Aschebrock and Kümmel), all on one structure. The junction's potential comes from a slab of 344 atoms, with about 15 Å or more of each crystal, k-points that span 38 Å or more, a Gaussian smearing of 0.1 eV and no search for lower electronic states. Each crystal's potential comes from a bulk run of its own. The plane waves fade out smoothly around 540 eV in r²SCAN, 510 eV in PBEsol and 570 eV in LAK. The conductance per area, G, is averaged over the electrons' energies at 300 K, with the atoms at rest, and is summed over 52 inequivalent k-points in r²SCAN, on a fixed mesh of 10×10. With G₁ and G₂ the perfect crystals' ballistic conductances, the specific resistance is 1/G − (1/G₁ + 1/G₂)/2, a formula that takes the arriving electrons' directions to be randomised. 1 fΩ m² is 10⁻¹⁵ Ω m². The junction is one boundary of the periodic cell, cut midway to the next on each side, and not relaxed again. The program's second, refined self-consistent run was left out.", "structure_found_by": "The clean boundary is the lowest that r²SCAN relaxed after a search on learned potentials. The learned potential PET-MAD relaxed one S atom in each of 152 of the boundary's holes, which gave 76 unlike sites that lie within 4 Å of its plane and beside a disturbed atom. This series takes that potential's three lowest, and others spread evenly over its ranks. This one was number 1 from the lowest, and r²SCAN relaxed it, with no annealing. The guests repeat with the cell.", "tests": "For three lone O and C atoms at such boundaries in Ru and Cu, finer meshes at the boundary changed the segregation energy by at most 0.025 eV (2.5%). A finer sum over k-points, with 15 Å of each crystal in place of 11, changed the added resistance by at most 3% of itself. Thicker grains weren't tested with a guest. Without one, grains about 1.7 times as thick changed the resistance by 7% in MoSi2, by 4% in Cu and by under 2% in seven other conductors. On 15 ordered grain boundaries in 11 conductors, 25 Å of each crystal in the slab changed the resistance by at most 0.5%. As a second code, SIESTA with TBtrans repeated 21 of our smaller general boundaries and faults in PBEsol, on the same structures and by the same formula. Of those, 9 had guests, and all were drawn at random. Our DFT code's whole resistance differed from SIESTA's by a median 0.9%, and by at most 19%.", "lab_check": "We found no usable measurement of what a known amount of an impurity adds to a boundary's resistance. On elemental metals' clean boundaries this method missed its lab check, as in earlier studies, since real polycrystals resisted up to several times as much. These energies haven't been compared with measurements.", "geometry": {"chosen": "At random, from the boundaries with unlike planes on the two sides that fit a small periodic cell, are turned by over 15° and lie over 10° from a symmetric one. It stands for a general boundary, but isn't a draw from a real film's.", "lower grain": {"plane": "(10 -6 -4 1)", "along_x": "[0 -1 1 -2]"}, "upper grain": {"plane": "(8 -6 -2 -9)", "along_x": "[-2 -5 7 0]"}, "disorientation_deg": 70, "that_smallest_equivalent_rotation's_axis_from_the_boundary's_normal_deg": 36, "largest_strain_of_either_grain_in_the_plane_percent": 0.14, "r²SCAN_lattice_constants_A": [2.704, 2.704, 4.262]}, "guests_per_nm2": 0.99, "segregation_energy_eV": {"r²SCAN": -3.05, "PBEsol": -3.03, "RPBE": -2.8}, "resistance": {"r²SCAN": {"specific_resistance_fOhm_m2": 0.792, "conductance_per_fOhm_m2": 0.7015, "perfect_crystal's_ballistic_conductance_per_fOhm_m2": {"lower grain": 1.48, "upper grain": 1.69}, "percent_of_channels_reflected": {"lower grain": 52.7, "upper grain": 58.4}, "percent_that_must_reflect_for_want_of_a_channel_at_the_same_wavevector_of_this_cell": {"lower grain": 0.0, "upper grain": 12.0}, "change_in_the_resistance_on_every_other_k_point_percent": 0.1}, "PBEsol": {"specific_resistance_fOhm_m2": 0.795, "conductance_per_fOhm_m2": 0.6985, "perfect_crystal's_ballistic_conductance_per_fOhm_m2": {"lower grain": 1.48, "upper grain": 1.68}, "percent_of_channels_reflected": {"lower grain": 52.6, "upper grain": 58.4}, "percent_that_must_reflect_for_want_of_a_channel_at_the_same_wavevector_of_this_cell": {"lower grain": 0.0, "upper grain": 13.0}, "change_in_the_resistance_on_every_other_k_point_percent": 0.0}, "LAK": {"specific_resistance_fOhm_m2": 0.799, "conductance_per_fOhm_m2": 0.6985, "perfect_crystal's_ballistic_conductance_per_fOhm_m2": {"lower grain": 1.48, "upper grain": 1.69}, "percent_of_channels_reflected": {"lower grain": 53.0, "upper grain": 58.6}, "percent_that_must_reflect_for_want_of_a_channel_at_the_same_wavevector_of_this_cell": {"lower grain": 0.0, "upper grain": 12.0}, "change_in_the_resistance_on_every_other_k_point_percent": -0.2}}, "its_range_across_methods_as_percent_of_their_mean": 0.9, "resistivity_that_one_such_boundary_across_a_line_every_10_nm_would_add_uOhm_cm": {"r²SCAN": 7.92, "PBEsol": 7.95, "LAK": 7.99}, "the_clean_boundary": {"r²SCAN_energy_J_m2": 2.21, "specific_resistance_fOhm_m2": {"r²SCAN": 0.76, "PBEsol": 0.763, "LAK": 0.765}}, "added_resistance": {"fOhm_m2": {"r²SCAN": 0.032, "PBEsol": 0.032, "LAK": 0.034}, "as_percent_of_the_clean": {"r²SCAN": 4.2, "PBEsol": 4.2, "LAK": 4.4}, "agreement": "Every method has the resistance rise.", "fOhm_m2_on_every_other_k_point": {"r²SCAN": 0.03, "PBEsol": 0.032, "LAK": 0.029}}, "the_boundary": {"about": "In r²SCAN, against the perfect crystal with as many atoms. An atom is disturbed if its dozen or so nearest neighbours lie, as a root mean square, over 0.26 Å from their places on either side. Those counts, the distances and the holes are of the host's atoms alone. A guest's neighbours reach to 1.25 times its shortest bond to another element, allowing for the atoms' sizes.", "guests": [{"height_over_the_boundary's_plane_A": 1.8, "neighbours_A": [["Ru", 2.14], ["Ru", 2.26], ["Ru", 2.28], ["Ru", 2.29], ["Ru", 2.3], ["Ru", 2.66]], "Voronoi_volume_A3": 12.4, "Bader_charge_e": -0.58}], "the_guest_in_the_bulk": {"sort": "in an atom's place", "neighbours_A": [["Ru", 2.35], ["Ru", 2.35], ["Ru", 2.52], ["Ru", 2.52], ["Ru", 2.55], ["Ru", 2.56], ["Ru", 2.81], ["Ru", 2.81]], "Voronoi_volume_A3": 13.7, "Bader_charge_e": -0.57}, "farthest_that_a_host_atom_moved_A": 1.15, "with_the_guests": {"repeat's_area_A2": 100.7, "excess_volume_A3_per_A2": 0.4, "disturbed_atoms_per_nm2": 38.7, "thickness_of_their_layer_A": 7.6, "change_in_pairs_within_3.24_A_per_nm2": {"Ru–Ru": -17.9}, "shortest_distances_A": {"Ru–Ru": {"here": 2.39, "in_the_bulk": 2.64}}, "roomiest_hole's_distance_to_its_atoms_A": {"here": 2.23, "in_the_bulk": 1.89}}, "clean": {"repeat's_area_A2": 100.7, "excess_volume_A3_per_A2": 0.29, "disturbed_atoms_per_nm2": 38.7, "thickness_of_their_layer_A": 6.9, "change_in_pairs_within_3.24_A_per_nm2": {"Ru–Ru": -16.9}, "shortest_distances_A": {"Ru–Ru": {"here": 2.39, "in_the_bulk": 2.64}}, "roomiest_hole's_distance_to_its_atoms_A": {"here": 2.11, "in_the_bulk": 1.89}}}, "structure": {"repeat_in_the_plane_A": [[9.7382, 0.0, 0.0], [4.1066, 10.3436, 0.0]], "lower_crystal": {"fills_the_heights_below_A": -0.134, "vectors_A": [[-9.7382, 0.0, 0.0], [-4.1066, -10.3436, 0.0], [-3.7427, -2.0334, 0.2681]], "atoms_A": [["Ru", 5.054, 1.687, -1.586], ["Ru", 3.558, 0.169, -0.022]]}, "atoms_between_A": [["Ru", 3.562, 0.163, -0.022], ["Ru", 10.282, 10.18, 0.022], ["Ru", 3.911, 8.487, 0.292], ["Ru", 6.545, 8.134, 0.299], ["Ru", 9.914, 6.443, 0.527], ["Ru", 2.802, 6.112, 0.566], ["Ru", 6.175, 4.418, 0.785], ["Ru", 8.794, 4.073, 0.808], ["Ru", 2.445, 2.374, 1.021], ["Ru", 5.063, 2.041, 1.085], ["Ru", 8.421, 0.352, 1.311], ["Ru", 1.318, 0.005, 1.356], ["Ru", 8.789, 8.661, 1.584], ["Ru", 11.403, 8.32, 1.668], ["Ru", 5.034, 6.628, 1.89], ["Ru", 7.663, 6.285, 1.919], ["Ru", 11.052, 4.591, 2.093], ["Ru", 3.928, 4.253, 2.144], ["Ru", 9.929, 2.213, 2.381], ["Ru", 7.307, 2.545, 2.407], ["Ru", 3.555, 0.51, 2.663], ["Ru", 6.17, 0.183, 2.714], ["Ru", 3.914, 8.842, 2.935], ["Ru", 6.516, 8.486, 2.976], ["Ru", 9.932, 6.807, 3.234], ["Ru", 2.785, 6.483, 3.272], ["Ru", 8.817, 4.412, 3.443], ["Ru", 6.177, 4.771, 3.503], ["Ru", 2.437, 2.707, 3.702], ["Ru", 5.058, 2.391, 3.763], ["Ru", 8.42, 0.704, 3.947], ["Ru", 1.341, 0.336, 4.022], ["Ru", 8.832, 8.997, 4.25], ["Ru", 11.431, 8.709, 4.395], ["Ru", 7.635, 6.651, 4.572], ["Ru", 5.016, 7.002, 4.591], ["Ru", 11.03, 4.876, 4.764], ["Ru", 3.925, 4.594, 4.776], ["Ru", 9.962, 2.528, 4.997], ["Ru", 7.301, 2.92, 5.083], ["Ru", 3.558, 0.846, 5.337], ["Ru", 6.176, 0.552, 5.41], ["Ru", 6.612, 8.807, 5.682], ["Ru", 9.863, 7.161, 5.905], ["Ru", 12.363, 6.787, 5.965], ["Ru", 8.789, 4.836, 5.99], ["Ru", 6.17, 5.261, 6.248], ["Ru", 5.037, 2.864, 6.308], ["Ru", 2.37, 2.964, 6.472], ["Ru", 8.569, 0.309, 6.496], ["Ru", 1.319, 0.483, 6.645], ["Ru", 4.272, 8.538, 6.771], ["Ru", 8.721, 9.385, 6.908], ["Ru", 3.729, 5.029, 7.217], ["Ru", 11.369, 8.673, 7.369], ["Ru", 9.575, 2.57, 7.42], ["Ru", 10.823, 5.037, 7.479], ["Ru", 7.752, 6.962, 7.649], ["Ru", 7.028, 2.047, 7.759], ["Ru", 8.011, 4.438, 8.213], ["Ru", 4.31, 1.664, 8.303], ["Ru", 6.3, 9.053, 8.365], ["Ru", 5.2, 6.689, 8.516], ["Ru", 5.538, 4.031, 8.643], ["Ru", 1.721, 1.427, 8.872], ["S", 9.016, 9.513, 9.022], ["Ru", 12.239, 6.404, 9.069], ["Ru", 2.828, 3.713, 9.131], ["Ru", 3.649, 8.732, 9.32], ["Ru", 8.86, 1.019, 9.323], ["Ru", 9.597, 5.987, 9.579], ["Ru", 10.014, 3.394, 9.752], ["Ru", 10.81, 8.384, 9.917], ["Ru", 6.3, 0.692, 9.939], ["Ru", 6.954, 5.635, 10.172], ["Ru", 7.383, 2.993, 10.255], ["Ru", 8.08, 7.957, 10.408], ["Ru", 3.552, 0.273, 10.497], ["Ru", 4.366, 5.287, 10.65], ["Ru", 4.725, 2.638, 10.754], ["Ru", 5.121, 10.258, 10.895], ["Ru", 5.495, 7.659, 10.959], ["Ru", 11.505, 4.93, 11.221], ["Ru", 2.115, 2.299, 11.334], ["Ru", 12.234, 9.879, 11.5], ["Ru", 12.618, 7.293, 11.523], ["Ru", 8.873, 4.548, 11.765], ["Ru", 9.251, 1.903, 11.815], ["Ru", 9.601, 9.516, 12.042], ["Ru", 9.983, 6.913, 12.047], ["Ru", 6.245, 4.17, 12.306], ["Ru", 6.615, 1.541, 12.369], ["Ru", 6.983, 9.144, 12.564], ["Ru", 7.365, 6.545, 12.61], ["Ru", 3.627, 3.807, 12.84], ["Ru", 3.999, 1.183, 12.907], ["Ru", 4.367, 8.789, 13.101], ["Ru", 4.749, 6.188, 13.121], ["Ru", 10.731, 3.438, 13.382], ["Ru", 1.374, 0.808, 13.413], ["Ru", 11.482, 8.419, 13.63], ["Ru", 11.859, 5.811, 13.675], ["Ru", 8.117, 3.057, 13.905], ["Ru", 8.498, 0.435, 13.957], ["Ru", 8.858, 8.048, 14.173], ["Ru", 9.241, 5.445, 14.218], ["Ru", 5.493, 2.698, 14.457], ["Ru", 5.871, 0.073, 14.489], ["Ru", 6.235, 7.685, 14.714], ["Ru", 6.616, 5.07, 14.75], ["Ru", 2.871, 2.325, 14.981], ["Ru", 7.354, 10.044, 15.026], ["Ru", 3.622, 7.315, 15.236], ["Ru", 3.996, 4.704, 15.288], ["Ru", 9.992, 1.956, 15.514], ["Ru", 4.736, 9.687, 15.561], ["Ru", 10.734, 6.95, 15.781], ["Ru", 11.11, 4.341, 15.826], ["Ru", 7.369, 1.589, 16.057], ["Ru", 11.853, 9.314, 16.095]], "upper_crystal": {"fills_the_heights_above_A": 16.206, "vectors_A": [[-9.7382, 0.0, 0.0], [-4.1066, -10.3436, 0.0], [0.7426, 4.988, 0.2679]], "atoms_A": [["Ru", 8.111, 6.577, 16.318], ["Ru", 8.489, 3.961, 16.362]]}}, "run_times": ["relaxations of the guest in the boundary's holes, on the learned potential PET-MAD (238 atoms): 1,394 s on 32 vCPUs (Intel Xeon).", "r²SCAN relaxation of the boundary with its guest, in our DFT code (238 atoms): 196 s on 32 vCPUs (AMD EPYC).", "r²SCAN single points of the grains' perfect crystals, in our DFT code, 2 runs (2 atoms): 10 to 12 s each on one H200.", "r²SCAN relaxation of the clean boundary, in our DFT code (236 atoms): 16 s on one H200.", "relaxations of the guest in the perfect crystal's holes, on the learned potential PET-MAD (145 atoms): 123 s on 32 vCPUs (AMD EPYC).", "r²SCAN relaxation of the guest in the perfect crystal, in our DFT code, 3 runs (144 to 145 atoms): 16 to 24 s each on one H200.", "r²SCAN single point of the perfect supercell, in our DFT code (144 atoms): 56 s on 16 vCPUs (AMD EPYC).", "r²SCAN single point of the guest in the perfect crystal, in our DFT code (144 atoms): 105 s on one H200.", "r²SCAN single point of the perfect supercell, in our DFT code (144 atoms): 72 s on one H200.", "PBEsol relaxation of the bulk, in our DFT code (2 atoms): 8 s on 16 vCPUs (AMD EPYC).", "PBEsol single point of the guest in the perfect crystal, in our DFT code (144 atoms): 54 s on one H200.", "PBEsol single point of the perfect supercell, in our DFT code (144 atoms): 40 s on one H200.", "RPBE relaxation of the bulk, in our DFT code (2 atoms): 9 s on 16 vCPUs (AMD EPYC).", "RPBE single point of the guest in the perfect crystal, in our DFT code (144 atoms): 59 s on one H200.", "RPBE single point of the perfect supercell, in our DFT code (144 atoms): 44 s on one H200.", "r²SCAN single point of the bicrystal with its guests, in our DFT code (238 atoms): 102 s on one H100.", "PBEsol single point of the bicrystal with its guests, in our DFT code (238 atoms): 50 s on one H100.", "PBEsol single points of the grains' perfect crystals, in our DFT code (2 atoms): 13 s on one H200.", "RPBE single point of the bicrystal with its guests, in our DFT code (238 atoms): 56 s on one H100.", "RPBE single points of the grains' perfect crystals, in our DFT code (2 atoms): 9 s on one H200.", "r²SCAN single point of the bicrystal, in our DFT code (236 atoms): 90 s on one H200.", "PBEsol single point of the bicrystal, in our DFT code (236 atoms): 50 s on one H200.", "RPBE single point of the bicrystal, in our DFT code (236 atoms): 46 s on one H200.", "r²SCAN transmission in our DFT code (344 atoms): 347 s on one H100.", "PBEsol transmission in our DFT code (344 atoms): 310 s on one H100.", "LAK transmission in our DFT code (344 atoms): 405 s on one H100.", "r²SCAN transmission in our DFT code (343 atoms): 297 s on one H200.", "PBEsol transmission in our DFT code (343 atoms): 279 s on one H200.", "LAK transmission in our DFT code (343 atoms): 324 s on one H200.", "r²SCAN relaxation of the boundary with its guests taken out again, in our DFT code (236 atoms): 949 s on 32 vCPUs (Intel Xeon)."]}